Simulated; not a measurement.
{"property": "migration barrier of a dopant or an impurity", "host": "HfO2", "host_structure": "monoclinic", "guest": "He", "defect": "interstitial He", "charge": 0, "unpaired_electrons": 0, "choice_of_charge": "Only this charge was tried. It needn't be the stable one at a given Fermi level.", "definition": "The highest point of the lowest path that was found on which the guest can travel without end in at least one direction, counted from the defect's lowest form (a form is a relaxed local minimum), at a fixed charge and spin. As for diffusion in equilibrium, the path needn't pass through that form, though a guest that starts there has to get out of it first. The guest may take a host atom's site while that atom stays beside it (within 3.3 Å for the lowest form, unless the path has a lower one, and about 4.7 Å on the way, or 0.3 Å more in the larger cell). It leaves out the energy to form the defect, and any trapping at others.", "method": "Plane-wave PAW DFT in our DFT code, on the host's r²SCAN lattice, with the supercell fixed and all atoms free. Forms were relaxed from many starts and joined by climbing-image elastic bands, in r²SCAN at 420 eV, in 96 sites with one mean-value k-point. The search then went on from its low forms and hops in 240 sites with the Γ point. In all it took 67 relaxations and 23 bands in r²SCAN. r²SCAN's barrier is from single points on the deciding structures, at 520 eV with one mean-value k-point. HSE06's adds to each of those the change from r²SCAN to HSE06 in the 96-site cell, where both relaxed the forms and the bands. HSE06 had no search of its own. The barrier has no spin polarisation. Single points at 420 eV, with the searches' k-points, then tested the lowest form and the highest saddle against r²SCAN's triplet and, if that lay under 2.5 eV above, against a start with opposite spins. Warnings about magnetism can come from those. There is no zero-point, thermal, spin–orbit or added dispersion term.", "known_errors": "Against measured barriers of interstitials, r²SCAN missed 13 in covalent semiconductors, mostly silicon, by 0.11 eV on average (at worst 0.75 too low); 5 of H, Li and He in TiO₂, SnO₂ and In₂O₃ by 0.42 eV on average (at worst 1.15 too low); and 10 loosely measured ones, most in nitrides, by 0.43 eV on average (at worst 1.15 too low). HSE06 did about as well. None was of a halogen or in HfO₂, ZrO₂ or Al₂O₃, and a measured barrier can include trapping or be along a harder direction. The search can miss a lower form or path. A second one, with other random starts and twice the effort, moved 3 of 97 barriers by over 0.1 eV. VASP, on the same structures, came within 0.02 eV of 18 r²SCAN barriers of closed-shell defects in hosts with a gap, on average, and 0.11 at worst.", "migration_barrier_eV": {"r2SCAN": 1.74, "HSE06": 1.71}, "r2SCAN_barrier_is_for_travel": "within the (1 0 0) plane", "directions": {"about": "These are r²SCAN's as relaxed, and those by extent count from form A. Directions and planes are in the conventional cell, and stand for their equivalents, which together may span more dimensions than one path does. All but the lowest had a lighter search, and so are upper bounds.", "r2SCAN_barriers_by_extent_of_travel_eV": {"within the (1 0 0) plane": 1.74, "in all three dimensions": 3.32}}, "path": {"about": "Structures and energies here are r²SCAN's as relaxed, before the final single points, and energies count from form A. A letter stands for all of a form's copies by symmetry, and a hop may be taken either way. Up to five of the lowest forms are listed, with those on the path. Other atoms than those named may lie well off their sites.", "forms": {"A": {"r2SCAN_energy_eV": 0.0, "is": "He between the sites. Nearest to the guest are 1 Hf at 2.08 Å, 5 O at 2.08 to 2.26 Å and 1 O at 2.56 Å."}}, "hops": [{"hop": 1, "between": ["A", "A"], "largest_moves": "He by 3.5 Å", "r2SCAN_energies_along_it_eV": [0.0, 0.23, 0.99, 1.57, 1.74, 1.6, 1.06, 0.39, 0.09, 0.0], "is_the_highest": true}], "a_sequence_of_hops_that_repeats": [1], "at_the_highest_saddle": "Nearest to the guest are 4 O at 1.86 to 2.04 Å and 1 Hf at 2.00 Å."}, "r2SCAN_as_relaxed_by_sites_in_the_supercell_eV": {"96": 1.75, "240": 1.74, "96, for the larger cell's form and saddle": 1.75}, "structures": {"about": "The cells are the host's r²SCAN ones. The atoms are those within 4.5 Å of the guest, in Å from it, as r²SCAN relaxed them. The saddle needn't lie beside the lowest form.", "space_group": "P2_1/c (14)", "conventional_cell_ang": [[5.114, 0.0, 0.0], [0.0, 5.182, 0.0], [-0.871, 0.0, 5.223]], "supercell_ang": [[-3.373, 10.363, -10.446], [3.373, 10.363, 10.446], [14.471, 0.0, 5.223]], "lowest_form": ["He 0.00 0.00 0.00", "Hf 1.05 0.35 -1.76", "O -0.65 1.08 1.66", "O -1.17 -1.64 0.64", "O 1.74 -1.17 -0.35", "O -0.10 1.93 -1.08", "O -0.69 -0.74 -2.02", "O 2.15 1.37 -0.10", "Hf -2.33 -0.09 1.34", "Hf 0.59 2.53 0.88", "O 1.23 -1.19 2.26", "Hf 0.60 -2.69 0.88", "Hf 2.83 -0.10 1.30", "Hf -1.87 -2.25 -1.29", "O -2.93 1.39 -0.09", "O 1.73 1.47 2.51", "O -0.14 -3.32 -1.02", "Hf 0.16 0.37 3.49", "O -3.44 -1.12 -0.32", "O -1.57 -0.73 3.23", "Hf -1.86 2.95 -1.31", "O 0.31 0.98 -3.65", "O -1.12 3.60 0.59", "O 2.12 -1.20 -2.95", "O -2.50 1.47 -2.71", "O 2.62 1.47 -2.71", "Hf -1.43 -0.09 -3.91", "Hf 3.27 -2.25 -1.31", "O 4.01 -1.60 0.61", "O -3.00 -1.20 -2.93", "O 2.18 -3.81 -0.10", "O 1.68 4.07 -0.32", "Hf -4.08 0.35 -1.73", "O -3.39 1.47 2.52"], "highest_saddle": ["He 0.00 0.00 0.00", "O -1.70 0.71 -0.25", "O 1.01 0.90 1.38", "O 0.57 -1.89 0.30", "Hf -0.23 -1.17 -1.61", "O 1.53 -0.09 -1.34", "Hf 2.21 -0.66 0.65", "Hf -0.78 2.02 1.12", "O -1.83 -2.13 -0.57", "O -1.82 0.41 2.32", "O -0.95 0.38 -2.88", "Hf -3.01 -0.61 0.65", "Hf -0.72 -3.22 1.09", "O 0.85 2.57 -2.20", "O 0.42 3.49 0.39", "Hf -2.56 1.55 -1.94", "Hf 2.60 1.52 -1.96", "O 0.89 -2.63 -2.29", "O -1.89 3.11 -0.56", "O -2.31 -2.10 2.05", "O 3.75 0.48 -0.31", "O 0.01 -2.55 2.97", "O -3.76 0.00 -1.29", "O 3.27 -2.21 -0.55", "O -0.01 2.61 3.02", "Hf 1.72 1.52 3.27", "O 0.54 0.02 3.98", "Hf -1.18 -1.06 3.70", "O 3.31 0.40 2.29", "O 2.81 -2.11 2.07", "O -1.42 -2.13 -3.18", "O -2.33 3.09 2.08", "O 1.86 0.90 -3.87", "Hf -0.31 4.13 -1.52", "O 3.23 2.99 -0.54", "O -4.18 0.86 1.41"]}, "warnings_in_any_run_including_those_set_aside": {"cutoff_below_recommended": "The cutoff of 420 eV is below the recommended 700 eV.", "changed_orbitals": "An atom's p, d or f electrons moved to other orbitals or atoms between two SCF runs.", "lost_moment": "An atom or the cell lost its initial magnetic moment."}, "run_times": ["a first look at one charge, with several r²SCAN relaxations side by side, in our DFT code (97 atoms): 307 s on 16 vCPUs (AMD EPYC).", "a stretch of the search, which is many r²SCAN relaxations and elastic bands, in our DFT code, 2 runs (97 to 241 atoms): 1,553 to 4,530 s each on 16 vCPUs (AMD EPYC).", "r²SCAN single point, in our DFT code, 2 runs (97 atoms): 34 to 42 s each on 16 vCPUs (AMD EPYC).", "r²SCAN single point, at the higher cutoff and on the finer mesh, in our DFT code, 2 runs (241 atoms): 126 to 145 s each on 16 vCPUs (AMD EPYC).", "relaxations in r²SCAN and then in HSE06, in our DFT code (97 atoms): 287 s on 16 vCPUs (AMD EPYC).", "elastic bands in r²SCAN and then in HSE06, with their ends' relaxations, in our DFT code (97 atoms): 1,232 s on 16 vCPUs (AMD EPYC).", "HSE06 single point, in our DFT code (97 atoms): 322 s on 16 vCPUs (AMD EPYC).", "r²SCAN single points that test a closed shell against spin-polarised states, in our DFT code, 3 runs (97 to 241 atoms): 85 to 299 s each on 16 vCPUs (AMD EPYC)."]}